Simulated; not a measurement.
{"formula": "La2MgGa", "space_group": "P4/mmm", "property": "Bader charges", "method": {"name": "r²SCAN, with Bader's analysis of the density", "program": "our DFT code", "known_error": "In our tests on over 100 crystals, our DFT code's and VASP's mean charges of an element differed by 0.01 e in the median, and by about 0.3 e at most, in perchlorates, where our DFT code's match a calculation with all the electrons."}, "notes": ["A Bader charge is not an oxidation state: in a salt it's usually smaller, and in an alloy it also counts how the atoms share the space.", "Our own script averages the atoms' charges, and gives any maximum of the density on a bond between two like atoms of a non-metal or metalloid to those atoms.", "Electrons between the atoms, as in an electride, count as an atom's unless the density has a maximum there."], "structure": {"cell": {"a": 5.418, "c": 3.915}, "sites": [["La", "2e", 0, 0.5, 0.5], ["Mg", "1a", 0, 0, 0], ["Ga", "1c", 0.5, 0.5, 0]], "relaxed_in": "r²SCAN", "starting_structure": "a calculated one from the Alexandria database"}, "values": {"mean_charges_e": {"La": 0.91, "Mg": -0.27, "Ga": -1.55}, "mean_basin_volumes_Å3": {"La": 28.4, "Mg": 24.0, "Ga": 34.0}}, "ground_state": {"method": "r²SCAN", "program": "our DFT code", "energy_above_hull_meV_per_atom": 73, "magnetic_order": "none"}, "notes_on_the_results": {"notes": ["The remaining notes are on the crystal's structure and ground state.", "The crystal lies 73 meV per atom above another structure of this formula, one built by analogy with a form of Ba₂MgGa, in space group Cmcm."]}, "run_times": {"this_property": ["Our DFT code, r²SCAN single point with Bader charges (4 atoms, 1,782 k-points): 27 s on 4 vCPUs (Intel Xeon)."]}}